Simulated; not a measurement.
{"formula": "BaPdBr5", "space_group": "C2/c", "property": "Bader charges", "method": {"name": "r²SCAN+rVV10, with Bader's analysis of the density", "program": "our DFT code", "known_error": "In our tests on over 100 crystals, our DFT code's and VASP's mean charges of an element differed by 0.01 e in the median, and by about 0.3 e at most, in perchlorates, where our DFT code's match a calculation with all the electrons."}, "notes": ["A Bader charge is not an oxidation state: in a salt it's usually smaller, and in an alloy it also counts how the atoms share the space.", "Our own script averages the atoms' charges, and gives any maximum of the density on a bond between two like atoms of a non-metal or metalloid to those atoms.", "Electrons between the atoms, as in an electride, count as an atom's unless the density has a maximum there."], "caution": "The crystal's structure or ground state is in some doubt; see the notes after the results.", "structure": {"cell": {"a": 11.764, "b": 6.86, "c": 10.997, "beta": 113.56}, "sites": [["Ba", "4e", 0, 0.4833, 0.25], ["Pd", "4a", 0, 0, 0], ["Br", "4e", 0, 0.9722, 0.25], ["Br", "8f", 0.1237, 0.3017, 0.5483], ["Br", "8f", 0.1873, 0.1979, 0.115]], "relaxed_in": "r²SCAN+rVV10", "starting_structure": "a calculated one from the Alexandria database"}, "values": {"mean_charges_e": {"Ba": 1.6, "Pd": 0.61, "Br": -0.44}, "mean_basin_volumes_Å3": {"Ba": 28.1, "Pd": 15.5, "Br": 31.9}}, "ground_state": {"method": "r²SCAN+rVV10", "program": "our DFT code", "energy_above_hull_meV_per_atom": 31, "magnetic_order": "none"}, "notes_on_the_results": {"notes": ["The remaining notes are on the crystal's structure and ground state.", "The crystal's relaxation moved far from the starting structure.", "The crystal's strongest bonds, judged by their lengths, formed layers before its relaxation, and now form a three-dimensional network.", "The ground state's bands, in r²SCAN+rVV10, touch or overlap only slightly, and that functional can close a real gap."]}, "run_times": {"this_property": ["Our DFT code, r²SCAN+rVV10 single point with Bader charges (14 atoms, 240 k-points): 33 s on 16 vCPUs (Intel Xeon)."]}}